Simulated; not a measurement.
{"formula": "Sr4GeSi", "space_group": "R-3m", "property": "electric field gradients and quadrupole couplings", "method": {"name": "r²SCAN", "program": "dft", "known_error": "In our tests on 74 crystals, 83 quadrupole couplings of various elements lay typically 10% from the measured ones, and within 25% four times in five, though small ones can be far off."}, "notes": ["The gradients are for atoms at rest. Vzz is the tensor's principal value of largest size. A coupling is the size of eQVzz/h, for the isotope's tabulated quadrupole moment Q (Stone, IAEA, INDC(NDS)-0833, 2021). A site's number counts its element's sites in the structure's order."], "values": {"sites": {"Sr1": {"Vzz_1e21_V_per_m2": 0.127, "asymmetry": 0.0, "isotope": "87Sr", "quadrupole_coupling_size_MHz": 0.936, "highest_NQR_line_MHz": 0.156}, "Sr2": {"Vzz_1e21_V_per_m2": -0.127, "asymmetry": 0.0, "isotope": "87Sr", "quadrupole_coupling_size_MHz": 0.939, "highest_NQR_line_MHz": 0.157}, "Ge": {"Vzz_1e21_V_per_m2": 0.012, "asymmetry": 0.0, "Vzz_axis": "along c (towards a neighbouring Sr)", "isotope": "73Ge", "quadrupole_coupling_size_MHz": 0.059, "highest_NQR_line_MHz": 0.01}, "Si": {"Vzz_1e21_V_per_m2": -0.005, "asymmetry": 0.0}}}, "structure": {"cell": {"a": 5.401, "c": 26.456}, "sites": [["Sr", "6c", 0, 0, 0.1251], ["Sr", "6c", 0, 0, 0.3751], ["Ge", "3a", 0, 0, 0], ["Si", "3b", 0, 0, 0.5]], "relaxed_in": "r²SCAN", "starting_structure": "a guess, made by putting other elements into another crystal's structure, and relaxing or resizing it with learned potentials"}, "ground_state": {"method": "r²SCAN", "program": "dft", "energy_above_hull_meV_per_atom": 7, "magnetic_order": "none"}, "notes_on_the_results": {"notes": ["By Löwdin's projections, Ge's p orbital along the axis of Vzz holds 1.18 electrons, and the two across it 1.18 each on average. These counts move charge from anions to cations, so they compare only between sites with like neighbours, and to about 0.03 electron. In our tests an imbalance of under 0.2 electron followed the gradient poorly.", "The remaining notes are on the crystal's structure and ground state.", "At its size, the gap in r²SCAN is typically 20 to 40% too narrow, by our tests, and can be under half the real one."]}, "run_times": {"this_property": ["r²SCAN single point with electric field gradients (6 atoms, 196 k-points): 7 s on 4 vCPUs (AMD EPYC).", "r²SCAN single point (6 atoms, 196 k-points): 9 s on 4 vCPUs (AMD EPYC).", "Together these used 64 vCPU-seconds."]}}